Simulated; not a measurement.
{"formula": "C8H8Cl2N4Zn", "space_group": "Ccce", "property": "Seebeck coefficient against doping and temperature", "of": {"carriers": "electrons"}, "method": {"name": "Boltzmann equation at a constant relaxation time, on r²SCAN's bands with spin–orbit coupling and without rVV10", "program": "The DFT code and BoltzTraP2 26.3.1", "known_error": "In our only tests with gaps over 1 eV in r²SCAN, on three oxides and TiCoSb, whose gaps reach 2.2 eV, it fell short of all 14 measured coefficients, typically by a third. Our checks add no k-points between the lines that a note describes, so a value can occasionally be off by several times what they show, above all where many bands cross near an edge, as in a supercell."}, "notes": ["Each mass is that of one parabolic band with as many electrons and the same conductivity or Seebeck coefficient.", "The values without an axis are for grains of all orientations side by side.", "While one sign of carrier conducts, the coefficient depends on how the relaxation time changes with energy, and not on its length. The second set of values has scattering in proportion to the density of states, which in doped crystals missed measurements by more, nearly always falling short, and sometimes had the wrong sign.", "The highest power factor is sought among the dopings of 10¹⁷ to 10²¹ per cm³ that give the coefficient the carriers' own sign, and leave the Fermi level within 0.5 eV of the gap.", "Doping only moves the Fermi level in the static crystal's bands, which is crude at 10²¹ per cm³. Phonon drag and polarons are left out, and whether the crystal can be so doped or so heated isn't calculated.", "The remaining notes are on the crystal's structure and ground state.", "The gap in r²SCAN+rVV10 is typically 20 to 30% too narrow, by our tests."], "values": {"net_doping_per_cm3": [1e+18, 1e+19, 1e+20, 1e+21], "seebeck_coefficient_microvolt_per_K": {"300 K": [-661, -463, -269, -103], "600 K": [-735, -537, -339, -144], "900 K": [-766, -568, -369, -170]}, "seebeck_coefficient_with_scattering_by_density_of_states_microvolt_per_K": {"300 K": [-604, -406, -214, -55], "600 K": [-687, -489, -292, -105], "900 K": [-732, -534, -336, -143]}, "seebeck_coefficient_by_axis_microvolt_per_K": {"a": {"300 K": [-653, -455, -261, -87], "600 K": [-719, -521, -323, -126], "900 K": [-754, -556, -357, -159]}, "b": {"300 K": [-669, -471, -278, -113], "600 K": [-745, -546, -349, -153], "900 K": [-772, -573, -375, -174]}, "c": {"300 K": [-642, -444, -249, null], "600 K": [-714, -516, -318, -126], "900 K": [-753, -555, -356, -161]}}, "conductivity_over_relaxation_time_1e18_per_ohm_m_s": {"300 K": [0.0082, 0.081, 0.8, 7.2], "600 K": [0.0065, 0.065, 0.64, 5.6], "900 K": [0.005, 0.05, 0.49, 4.3]}, "conductivity_over_relaxation_time_by_axis_1e18_per_ohm_m_s": {"a": {"300 K": [0.0049, 0.048, 0.48, 4.0], "600 K": [0.0035, 0.035, 0.34, 2.8], "900 K": [0.0025, 0.025, 0.25, 2.1]}, "b": {"300 K": [0.015, 0.15, 1.5, 14], "600 K": [0.013, 0.13, 1.3, 12], "900 K": [0.01, 0.1, 1.0, 9.1]}, "c": {"300 K": [0.0048, 0.048, 0.46, null], "600 K": [0.0032, 0.032, 0.31, 2.5], "900 K": [0.0023, 0.022, 0.22, 1.9]}}, "fermi_level_above_the_conduction_band_bottom_eV": {"300 K": [-0.13, -0.07, -0.01, 0.08], "600 K": [-0.33, -0.21, -0.09, 0.05], "900 K": [-0.55, -0.37, -0.19, 0.01]}, "conductivity_mass_in_electron_masses": {"300 K": [3.5, 3.5, 3.5, 3.9], "600 K": [4.4, 4.4, 4.4, 5.0], "900 K": [5.7, 5.7, 5.7, 6.5]}, "seebeck_mass_in_electron_masses": {"300 K": [3.7, 3.7, 3.7, 3.7], "600 K": [3.3, 3.2, 3.2, 2.9], "900 K": [2.8, 2.8, 2.7, 2.5]}, "highest_power_factor_over_relaxation_time_1e10_W_per_m_K2_s": {"300 K": 8.3, "600 K": 13, "900 K": 13}, "doping_at_that_power_factor_per_cm3": {"300 K": 5e+20, "600 K": 6e+20, "900 K": 8e+20}, "seebeck_coefficient_at_that_power_factor_microvolt_per_K": {"300 K": -142, "600 K": -186, "900 K": -194}, "gap_of_these_bands_eV": 2.5}, "structure": {"origin_choice": 2, "cell": {"a": 10.051, "b": 10.456, "c": 10.112}, "sites": [["Zn", "4a", 0, 0.25, 0.25], ["C", "16i", 0.1456, 0.171, 0.5069], ["C", "16i", 0.2423, 0.1724, 0.6047], ["N", "16i", 0.1536, 0.2487, 0.4026], ["H", "16i", 0.0616, 0.1065, 0.5127], ["H", "16i", 0.2354, 0.1096, 0.6895], ["Cl", "8f", 0, 0.0182, 0.25]], "relaxed_in": "r²SCAN+rVV10", "starting_structure": "a measured one from the Crystallography Open Database"}, "ground_state": {"method": "r²SCAN+rVV10", "program": "dft", "energy_above_hull_meV_per_atom": 248, "magnetic_order": "none"}, "notes_on_the_results": {"notes": ["The bands have a gap of 2.50 eV, against a gap of 2.50 eV without spin–orbit coupling.", "Within 0.3 eV of their bottom, the conduction bands have minima at Γ (one valley) and at a point near k = (0, 0.73, 0) (2 valleys, 0.28 eV higher). Here k is in the reciprocal axes of the conventional cell. Valleys with a barrier of under 15 meV between them count as one. Where two bands cross, the interpolation can make the crossing look like a valley.", "The sums count the calculated bands' states within 1.2 eV of the band edges, with BoltzTraP2's limit on the Fermi function's argument (fd._FD_XMAX) set to 60. For the second set, our script finds the mean squared velocity at each energy in bins of 0.005 meV, on up to eight randomly shifted k-meshes.", "BoltzTraP2 interpolated the bands from 139 k-points that symmetry leaves distinct, and misses further points near the edges by about 1 meV. The crystal's lattice planes lie up to 10.1 Å apart, so each k-point near a band edge was put on a line of 12 across the zone, at right angles to those planes. As a check, the sums were repeated with lines of half as many, and with a Fourier series that is smoother from one line to the next, each time with other random shifts. That changes the given tables of Seebeck coefficients and conductivities by 5% or less, with a coefficient's size taken as at least 86 μV/K and at most 500. Any that it changes by over 5%, or doesn't give, is null, as is an axis's coefficient wherever its conductivity is. So is any mass or power factor that rests on one, or itself changes by over 10%, or whose best doping isn't settled."]}, "run_times": {"this_property": ["r²SCAN single point (46 atoms, 32 k-points): 21 s on 4 vCPUs (AMD EPYC).", "r²SCAN single point (46 atoms, 72 k-points): 9 s on 16 vCPUs (AMD EPYC).", "r²SCAN single point with band energies, 2 runs (46 atoms, 32 k-points): 9 s (bands at 4 k-points) and 12 s (bands at 42 k-points) on 16 vCPUs (AMD EPYC).", "r²SCAN+SOC single point with band energies, 3 runs (46 atoms, 32 k-points): from 24 s (bands at 4 k-points) to 57 s (bands at 48 k-points) on 16 vCPUs (Intel Xeon), summing to 2.0 min.", "r²SCAN+SOC single point with band energies (46 atoms, 32 k-points, bands at 95 k-points): 2.8 min on 16 vCPUs (Intel Xeon).", "BoltzTraP2, band interpolation and Boltzmann transport, 3 runs (46 atoms, 18 bands): from 16 s to 20 s (both of those: 139 irreducible k-points) on 4 vCPUs (AMD EPYC), summing to 55 s.", "BoltzTraP2, band interpolation and search for valleys (46 atoms, 18 bands, 50 irreducible k-points): 3 s on 4 vCPUs (AMD EPYC).", "Together these used 90 vCPU-minutes."]}}